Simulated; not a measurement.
{"formula": "Zn3Sb4O6F6", "space_group": "I-43m", "property": "quasiparticle band gap", "method": {"name": "G₀W₀ from r²SCAN, without phonons or spin–orbit coupling, but for the values that name the coupling", "program": "dft", "known_error": "In our tests on 25 oxides such as SnO₂, CaO and LaAlO₃, G₀W₀ from r²SCAN missed 12 measured band gaps by 0.4 eV on average, either way, and lay 0.3 above 13 edges of absorption."}, "notes": ["For the gap with spin–orbit coupling, each band edge is moved as the coupling moves it in r²SCAN.", "Excitons absorb light below this gap: by some tens of meV in a covalent semiconductor, by up to several tenths of an eV in an oxide, and by 1 to 4 eV where molecular ions or separate groups, such as NO₂⁻ or VO₄³⁻, hold them.", "The DFT code gives the quasiparticle levels, and our own scripts extrapolate them in plane waves and k-points and interpolate them onto a denser mesh of k-points."], "structure": {"cell": {"a": 8.167}, "sites": [["Zn", "6b", 0, 0.5, 0.5], ["Sb", "8c", 0.1608, 0.1608, 0.1608], ["O", "12e", 0.2498, 0, 0], ["F", "12d", 0.25, 0.5, 0]], "relaxed_in": "r²SCAN", "starting_structure": "a measured one from the Crystallography Open Database"}, "values": {"band_gap_eV": 5.7, "gap_type": "direct", "valence_top_at": "H", "conduction_bottom_at": "H", "least_direct_gap_eV": 5.7, "numerical_error_eV": 0.09, "quasiparticle_weight_at_valence_top": 0.8, "quasiparticle_weight_at_conduction_bottom": 0.84, "gap_between_the_same_states_in_r²SCAN_eV": 3.82, "gap_between_the_same_states_with_bare_exchange_eV": 11.3, "band_gap_with_spin_orbit_eV": 5.66, "least_direct_gap_with_spin_orbit_eV": 5.66}, "ground_state": {"method": "r²SCAN", "program": "dft", "energy_above_hull_meV_per_atom": 0, "band_gap_eV": 3.53, "band_gap_with_spin_orbit_eV": 3.5, "magnetic_order": "none"}, "notes_on_the_results": {"notes": ["In r²SCAN the valence-band top lies elsewhere, at Γ. G₀W₀ puts the band there 0.11 eV below its own top.", "G₀W₀ changes the order of the bands at the top's k-point: another state there starts 0.27 eV higher in r²SCAN, but G₀W₀ lowers it further.", "On 32 k-points, with the screening and the empty bands cut off at 100 eV, G₀W₀'s gap is an unconverged 5.26 eV. Extrapolating the mesh, from 8 and 32 points, changes that by −0.01 eV. Extrapolating the basis, by runs with harder PAW files and cutoffs of up to 260 eV on a coarser mesh, and by a remainder that is fitted to higher cutoffs in small cells, changes it by +0.45 eV. The numerical error is about ±0.09 eV, mostly from the basis."]}, "run_times": {"this_property": ["G₀W₀@r²SCAN quasiparticle energies with their ground state, 4 runs (19 atoms): from 11 s (2 k-points, 705 bands, 100 eV screening cutoff) to 60 s (2 k-points, 1,422 bands, 165 eV screening cutoff) on 4 vCPUs (AMD EPYC), summing to 2.1 min.", "G₀W₀@r²SCAN quasiparticle energies with their ground state, 2 runs (19 atoms): 26 s (32 k-points, 705 bands, 100 eV screening cutoff) and 36 s (2 k-points, 2,704 bands, 260 eV screening cutoff) on 16 vCPUs (AMD EPYC).", "r²SCAN single point with band energies, 2 runs (19 atoms, 32 k-points): 8 s (bands at 1 k-point) and 13 s (bands at 3 k-points) on 4 vCPUs (AMD EPYC).", "r²SCAN+SOC single point with band energies (19 atoms, 32 k-points, with a search for the band edges over many further k-points): 19 s on 16 vCPUs (AMD EPYC).", "Together these used 31 vCPU-minutes."]}}